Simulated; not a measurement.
{"formula": "CuP3O9", "space_group": "Cc", "property": "infrared spectrum", "method": {"name": "r²SCAN, from the harmonic vibrations at Γ and the Born charges, with those charges from Berry phases, and with the electronic permittivity in HSE06", "program": "dft", "known_error": "In our tests of r²SCAN on 200 measured infrared and Raman lines of 41 crystals, half of the frequencies were within 1.6% and nine in ten within 7%, soft ones worst, but no intensity was compared with a measurement; none of those tests was on a magnet."}, "notes": ["In our tests HSE06's electronic permittivity was 5% below the measured one in MnO, and 7 to 25% below PBEsol+U's in four oxides.", "By symmetry, the optical modes are 37A′ + 38A″, seen in both Raman and infrared spectra.", "Only a few kinds of bond are examined in naming a mode's motion, so it may also stretch others.", "The lines are at their harmonic, transverse frequencies. Stability away from Γ wasn't calculated. Intensities are areas, averaged over directions and for a mole of the formula as it's written. A relative one has the largest as 100. Brackets give the direction of the field that is absorbed. Only the main shares of the kinetic energy are given.", "The remaining notes are on the crystal's structure and ground state.", "r²SCAN can choose the wrong magnetic order, or give one to a crystal that really has none."], "caution": "Some of these results are doubtful; see the notes after them.", "values": {"infrared_active_lines": 75, "strongest_line_cm-1": 1151, "its_intensity_km_per_mol": 2620, "total_intensity_km_per_mol": 16261, "highest_polar_longitudinal_frequency_cm-1": 1300, "lines": [{"frequency_cm-1": 80, "symmetry": "A′ (⊥ b)", "relative_intensity": 0, "raman_active": true, "kinetic_energy": "O 86%"}, {"frequency_cm-1": 102, "symmetry": "A″ (∥ b)", "relative_intensity": 0, "raman_active": true, "kinetic_energy": "O 90%"}, {"frequency_cm-1": 114, "symmetry": "A″ (∥ b)", "relative_intensity": 0, "raman_active": true, "kinetic_energy": "O 79%"}, {"frequency_cm-1": 117, "symmetry": "A′ (⊥ b)", "relative_intensity": 0, "raman_active": true, "kinetic_energy": "O 81%"}, {"frequency_cm-1": 122, "symmetry": "A″ (∥ b)", "relative_intensity": 0, "raman_active": true, "kinetic_energy": "O 73%, P 22%"}, {"frequency_cm-1": 140, "symmetry": "A′ (⊥ b)", "relative_intensity": 0, "raman_active": true, "kinetic_energy": "O 81%, P 16%"}, {"frequency_cm-1": 146, "symmetry": "A″ (∥ b)", "relative_intensity": 0, "raman_active": true, "kinetic_energy": "O 55%, P 32%"}, {"frequency_cm-1": 154, "symmetry": "A″ (∥ b)", "relative_intensity": 0, "raman_active": true, "kinetic_energy": "O 80%, P 18%"}, {"frequency_cm-1": 167, "symmetry": "A′ (⊥ b)", "relative_intensity": 0, "raman_active": true, "kinetic_energy": "O 73%, P 24%"}, {"frequency_cm-1": 183, "symmetry": "A′ (⊥ b)", "relative_intensity": 0, "raman_active": true, "kinetic_energy": "O 72%, Cu 16%"}, {"frequency_cm-1": 202, "symmetry": "A′ (⊥ b)", "relative_intensity": 2, "raman_active": true, "kinetic_energy": "O 71%"}, {"frequency_cm-1": 206, "symmetry": "A″ (∥ b)", "relative_intensity": 0, "raman_active": true, "kinetic_energy": "O 74%, Cu 16%"}, {"frequency_cm-1": 210, "symmetry": "A″ (∥ b)", "relative_intensity": 0, "raman_active": true, "kinetic_energy": "Cu 42%, O 39%, P 19%"}, {"frequency_cm-1": 221, "symmetry": "A′ (⊥ b)", "relative_intensity": 2, "raman_active": true, "kinetic_energy": "Cu 50%, O 37%"}, {"frequency_cm-1": 228, "symmetry": "A″ (∥ b)", "relative_intensity": 0, "raman_active": true, "kinetic_energy": "O 56%, Cu 34%"}, {"frequency_cm-1": 232, "symmetry": "A′ (⊥ b)", "relative_intensity": 0, "raman_active": true, "kinetic_energy": "O 72%, Cu 17%"}, {"frequency_cm-1": 238, "symmetry": "A″ (∥ b)", "relative_intensity": 0, "raman_active": true, "kinetic_energy": "O 67%, P 20%"}, {"frequency_cm-1": 241, "symmetry": "A″ (∥ b)", "relative_intensity": 0, "raman_active": true, "kinetic_energy": "O 68%, Cu 19%"}, {"frequency_cm-1": 265, "symmetry": "A′ (⊥ b)", "relative_intensity": 0, "raman_active": true, "kinetic_energy": "O 73%, P 20%"}, {"frequency_cm-1": 277, "symmetry": "A′ (⊥ b)", "relative_intensity": 9, "raman_active": true, "kinetic_energy": "Cu 51%, O 38%"}, {"frequency_cm-1": 281, "symmetry": "A″ (∥ b)", "relative_intensity": 0, "raman_active": true, "kinetic_energy": "O 89%"}, {"frequency_cm-1": 292, "symmetry": "A″ (∥ b)", "relative_intensity": 2, "raman_active": true, "kinetic_energy": "O 62%, Cu 19%, P 19%"}, {"frequency_cm-1": 296, "symmetry": "A′ (⊥ b)", "relative_intensity": 0, "raman_active": true, "kinetic_energy": "O 94%"}, {"frequency_cm-1": 301, "symmetry": "A″ (∥ b)", "relative_intensity": 10, "raman_active": true, "kinetic_energy": "Cu 48%, O 44%"}, {"frequency_cm-1": 313, "symmetry": "A′ (⊥ b)", "relative_intensity": 3, "raman_active": true, "kinetic_energy": "O 69%, P 16%, Cu 15%"}, {"frequency_cm-1": 316, "symmetry": "A′ (⊥ b)", "relative_intensity": 6, "raman_active": true, "kinetic_energy": "O 56%, Cu 25%, P 19%"}, {"frequency_cm-1": 323, "symmetry": "A″ (∥ b)", "relative_intensity": 0, "raman_active": true, "kinetic_energy": "O 77%"}, {"frequency_cm-1": 348, "symmetry": "A″ (∥ b)", "relative_intensity": 0, "raman_active": true, "kinetic_energy": "O 94%"}, {"frequency_cm-1": 353, "symmetry": "A′ (⊥ b)", "relative_intensity": 0, "raman_active": true, "kinetic_energy": "O 90%"}, {"frequency_cm-1": 357, "symmetry": "A″ (∥ b)", "relative_intensity": 0, "raman_active": true, "kinetic_energy": "O 88%"}, {"frequency_cm-1": 371, "symmetry": "A′ (⊥ b)", "relative_intensity": 1, "raman_active": true, "kinetic_energy": "O 86%"}, {"frequency_cm-1": 389, "symmetry": "A′ (⊥ b)", "relative_intensity": 1, "raman_active": true, "kinetic_energy": "O 85%"}, {"frequency_cm-1": 397, "symmetry": "A′ (⊥ b)", "relative_intensity": 0, "raman_active": true, "kinetic_energy": "O 90%"}, {"frequency_cm-1": 399, "symmetry": "A″ (∥ b)", "relative_intensity": 2, "raman_active": true, "kinetic_energy": "O 81%, P 16%"}, {"frequency_cm-1": 404, "symmetry": "A″ (∥ b)", "relative_intensity": 2, "raman_active": true, "kinetic_energy": "O 84%"}, {"frequency_cm-1": 411, "symmetry": "A′ (⊥ b)", "relative_intensity": 2, "raman_active": true, "kinetic_energy": "O 82%, P 18%"}, {"frequency_cm-1": 432, "symmetry": "A′ (⊥ b)", "relative_intensity": 0, "raman_active": true, "kinetic_energy": "O 74%, P 22%"}, {"frequency_cm-1": 433, "symmetry": "A″ (∥ b)", "relative_intensity": 2, "raman_active": true, "kinetic_energy": "O 90%"}, {"frequency_cm-1": 443, "symmetry": "A″ (∥ b)", "relative_intensity": 3, "raman_active": true, "kinetic_energy": "O 86%"}, {"frequency_cm-1": 462, "symmetry": "A″ (∥ b)", "relative_intensity": 3, "raman_active": true, "kinetic_energy": "O 61%, P 37%"}, {"frequency_cm-1": 466, "symmetry": "A′ (⊥ b)", "relative_intensity": 14, "raman_active": true, "kinetic_energy": "O 78%, P 20%"}, {"frequency_cm-1": 473, "symmetry": "A″ (∥ b)", "relative_intensity": 8, "raman_active": true, "kinetic_energy": "O 66%, P 29%"}, {"frequency_cm-1": 477, "symmetry": "A′ (⊥ b)", "relative_intensity": 0, "raman_active": true, "kinetic_energy": "O 73%, P 27%"}, {"frequency_cm-1": 496, "symmetry": "A″ (∥ b)", "relative_intensity": 4, "raman_active": true, "kinetic_energy": "O 70%, P 28%"}, {"frequency_cm-1": 508, "symmetry": "A′ (⊥ b)", "relative_intensity": 15, "raman_active": true, "kinetic_energy": "O 69%, P 27%"}, {"frequency_cm-1": 514, "symmetry": "A″ (∥ b)", "relative_intensity": 0, "raman_active": true, "kinetic_energy": "O 64%, P 29%"}, {"frequency_cm-1": 525, "symmetry": "A′ (⊥ b)", "relative_intensity": 10, "raman_active": true, "kinetic_energy": "O 64%, P 30%"}, {"frequency_cm-1": 539, "symmetry": "A′ (⊥ b)", "relative_intensity": 12, "raman_active": true, "kinetic_energy": "O 66%, P 28%"}, {"frequency_cm-1": 542, "symmetry": "A″ (∥ b)", "relative_intensity": 0, "raman_active": true, "kinetic_energy": "O 69%, P 30%"}, {"frequency_cm-1": 564, "symmetry": "A′ (⊥ b)", "relative_intensity": 4, "raman_active": true, "kinetic_energy": "O 75%, P 22%"}, {"frequency_cm-1": 576, "symmetry": "A″ (∥ b)", "relative_intensity": 2, "raman_active": true, "kinetic_energy": "O 74%, P 20%"}, {"frequency_cm-1": 637, "symmetry": "A′ (⊥ b)", "relative_intensity": 0, "raman_active": true, "kinetic_energy": "P 54%, O 46%"}, {"frequency_cm-1": 668, "symmetry": "A″ (∥ b)", "relative_intensity": 2, "raman_active": true, "kinetic_energy": "P 58%, O 41%"}, {"frequency_cm-1": 681, "symmetry": "A″ (∥ b)", "relative_intensity": 2, "raman_active": true, "kinetic_energy": "P 55%, O 45%"}, {"frequency_cm-1": 715, "symmetry": "A′ (⊥ b)", "relative_intensity": 0, "raman_active": true, "kinetic_energy": "P 77%, O 23%"}, {"frequency_cm-1": 746, "symmetry": "A′ (⊥ b)", "relative_intensity": 2, "raman_active": true, "kinetic_energy": "P 66%, O 33%"}, {"frequency_cm-1": 774, "symmetry": "A″ (∥ b)", "relative_intensity": 0, "raman_active": true, "kinetic_energy": "P 79%, O 21%"}, {"frequency_cm-1": 965, "symmetry": "A′ (⊥ b)", "relative_intensity": 34, "raman_active": true, "kinetic_energy": "O 86%", "motion": "stretches P–O"}, {"frequency_cm-1": 994, "symmetry": "A″ (∥ b)", "relative_intensity": 98, "raman_active": true, "kinetic_energy": "O 80%, P 20%", "motion": "stretches P–O"}, {"frequency_cm-1": 1014, "symmetry": "A″ (∥ b)", "relative_intensity": 0, "raman_active": true, "kinetic_energy": "O 82%, P 18%", "motion": "stretches P–O"}, {"frequency_cm-1": 1037, "symmetry": "A″ (∥ b)", "relative_intensity": 15, "raman_active": true, "kinetic_energy": "O 78%, P 22%", "motion": "stretches P–O"}, {"frequency_cm-1": 1045, "symmetry": "A′ (⊥ b)", "relative_intensity": 57, "raman_active": true, "kinetic_energy": "O 74%, P 26%", "motion": "stretches P–O"}, {"frequency_cm-1": 1054, "symmetry": "A′ (⊥ b)", "relative_intensity": 48, "raman_active": true, "kinetic_energy": "O 73%, P 27%", "motion": "stretches P–O"}, {"frequency_cm-1": 1112, "symmetry": "A′ (⊥ b)", "relative_intensity": 2, "raman_active": true, "kinetic_energy": "O 90%", "motion": "stretches P–O"}, {"frequency_cm-1": 1122, "symmetry": "A″ (∥ b)", "relative_intensity": 6, "raman_active": true, "kinetic_energy": "O 95%", "motion": "stretches P–O"}, {"frequency_cm-1": 1124, "symmetry": "A′ (⊥ b)", "relative_intensity": 17, "raman_active": true, "kinetic_energy": "O 89%", "motion": "stretches P–O"}, {"frequency_cm-1": 1140, "symmetry": "A″ (∥ b)", "relative_intensity": 2, "raman_active": true, "kinetic_energy": "O 73%, P 27%", "motion": "stretches P–O"}, {"frequency_cm-1": 1145, "symmetry": "A″ (∥ b)", "relative_intensity": 6, "raman_active": true, "kinetic_energy": "O 76%, P 24%", "motion": "stretches P–O"}, {"frequency_cm-1": 1151, "symmetry": "A′ (⊥ b)", "relative_intensity": 100, "raman_active": true, "kinetic_energy": "O 64%, P 36%", "motion": "stretches P–O"}, {"frequency_cm-1": 1165, "symmetry": "A″ (∥ b)", "relative_intensity": 37, "raman_active": true, "kinetic_energy": "O 62%, P 38%", "motion": "stretches P–O"}, {"frequency_cm-1": 1168, "symmetry": "A′ (⊥ b)", "relative_intensity": 9, "raman_active": true, "kinetic_energy": "O 69%, P 31%", "motion": "stretches P–O"}, {"frequency_cm-1": 1178, "symmetry": "A′ (⊥ b)", "relative_intensity": 52, "raman_active": true, "kinetic_energy": "O 61%, P 39%", "motion": "stretches P–O"}, {"frequency_cm-1": 1190, "symmetry": "A′ (⊥ b)", "relative_intensity": 5, "raman_active": true, "kinetic_energy": "O 61%, P 39%", "motion": "stretches P–O"}, {"frequency_cm-1": 1196, "symmetry": "A″ (∥ b)", "relative_intensity": 0, "raman_active": true, "kinetic_energy": "O 60%, P 40%", "motion": "stretches P–O"}, {"frequency_cm-1": 1274, "symmetry": "A″ (∥ b)", "relative_intensity": 0, "raman_active": true, "kinetic_energy": "O 59%, P 41%", "motion": "stretches P–O"}]}, "structure": {"cell": {"a": 12.91, "b": 6.388, "c": 9.269, "beta": 126.81}, "sites": [["Cu", "4a", 0, 0.2398, 0], ["P", "4a", 0.1345, 0.1022, 0.8203], ["P", "4a", 0.2435, 0.4534, 0.7368], ["P", "4a", 0.3646, 0.086, 0.6791], ["O", "4a", 0.0211, 0.1115, 0.8257], ["O", "4a", 0.1211, 0.038, 0.1813], ["O", "4a", 0.1546, 0.4017, 0.0852], ["O", "4a", 0.1629, 0.3303, 0.7866], ["O", "4a", 0.2659, 0.0539, 0.01], ["O", "4a", 0.2802, 0.2855, 0.6477], ["O", "4a", 0.3584, 0.4602, 0.4103], ["O", "4a", 0.3975, 0.0235, 0.3444], ["O", "4a", 0.4754, 0.1461, 0.6769]], "relaxed_in": "r²SCAN", "starting_structure": "a calculated one from the Alexandria database"}, "ground_state": {"method": "r²SCAN", "program": "dft", "energy_above_hull_meV_per_atom": 20, "magnetic_order": "ferromagnetic", "kind_of_order_is_decided_in_this_method": false}, "notes_on_the_results": {"notes": ["The second strongest line, at 994 cm⁻¹, is 98% as strong as the strongest, so a small error could make them change places.", "The Born charges, as means over directions and each element's atoms, are 3.01 for Cu, 4.65 for P and −1.88 for O. A line's dipole needn't follow from the mean Born charges, since their principal values run from 2.48 to 3.63 for Cu, from 3.31 to 5.75 for P and from −4.30 to −0.66 for O.", "The remaining notes are on the crystal's structure and ground state.", "The magnetic order is undecided, since the lowest states are too close to rank with confidence.", "The gap depends on the order: in r²SCAN and on the same k-points, another state, with opposed spins and no net moment, has a gap that is 0.15 eV wider.", "Without a U, the gap in r²SCAN of a compound with moments on an open d shell can be several times too narrow."]}, "run_times": {"this_property": ["r²SCAN finite-difference Γ-point phonons with their ground state (26 atoms, 75 k-points, spin-polarised): 43 min on 16 vCPUs (Intel Xeon).", "r²SCAN single point with Berry-phase polarisation, 79 runs (26 atoms, 6×6×6 k-mesh, spin-polarised): 38 s to 2.9 min each on 16 vCPUs, summing to 72 min.", "HSE06 single point (26 atoms, 36 k-points, spin-polarised): 67 s on 16 vCPUs (AMD EPYC).", "HSE06 DFPT permittivity and Born charges with their ground state (26 atoms, 36 k-points, further k-points of its own for the field's response, spin-polarised): 20 min on 32 vCPUs (Intel Xeon).", "Together these used 42 vCPU-hours."]}}